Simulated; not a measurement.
{"formula": "MgPd2Pt5", "space_group": "I4/mmm", "property": "orbital make-up of the electronic states", "method": {"name": "r²SCAN, with Löwdin's projections of the states", "program": "our DFT code", "known_error": "In our tests on 61 crystals, our DFT code and VASP agreed within 0.05 eV on a centre and 1 point on a share nine times in ten, but another choice of orbitals often changes a share by 10 to 60% of itself, and typically moves a centre by 0.1 eV, or by 0.3 for an early metal's d and 0.7 for a metal's p."}, "notes": ["Our DFT code projects the states on free atoms' orbitals, made orthogonal by Löwdin's method, and our own script averages over energy, so counts and shares are approximate.", "A shell's centre is the mean energy of the middle 80% of its filled states, over all its element's atoms, and its marks are the means around their 10% and 90% points. Its count includes its share of the bonds, so a formally empty shell has one too.", "Energies are from the Fermi level, and states are counted down to −12 eV. A shell may have gaps between its marks, so its centre is a mean and needn't be a level. Weight in a distant band can pull a mark far out, and the centre too.", "Densities of states are of both spins, and are converged to about 5%, except beside narrow peaks and in dips. Those at the Fermi level are averaged over about 0.1 eV, so beside a steep edge they take in its tail.", "The rest of the states lies in shells that aren't named, such as most elements' outer s, or in no orbital, as between the atoms. Most metals' empty p shells aren't projected on, so their neighbours' counts and shares take in part of that weight.", "These states are calculated without spin–orbit coupling, which would split Pt 5d."], "structure": {"cell": {"a": 3.904, "c": 15.858}, "sites": [["Mg", "2a", 0, 0, 0], ["Pd", "4e", 0, 0, 0.2538], ["Pt", "2b", 0, 0, 0.5], ["Pt", "8g", 0, 0.5, 0.1231]], "relaxed_in": "r²SCAN", "starting_structure": "a calculated one from the Alexandria database"}, "values": {"filled_shells": {"Pd 4d": {"electrons_per_atom": 9.3, "centre_eV": -2.69, "lower_mark_eV": -5.2, "upper_mark_eV": -0.6}, "Pt 5d": {"electrons_per_atom": 9.0, "centre_eV": -3.32, "lower_mark_eV": -5.6, "upper_mark_eV": -0.9}}, "states_at_the_fermi_level_per_eV_per_atom": 0.85, "mean_states_per_eV_per_atom_in_ranges_from_the_fermi_level": {"−1.5 to 0 eV": 1.24, "−0.3 to 0 eV": 0.9, "0 to 0.3 eV": 0.99, "0 to 1.5 eV": 0.46}, "shares_at_the_fermi_level_percent": {"Pt 5d": 63, "Pd 4d": 28, "the rest": 9}, "states_at_the_fermi_level_per_eV_per_atom_of_its_element": {"Pd 4d": 0.94, "Pt 5d": 0.86}}, "ground_state": {"method": "r²SCAN", "program": "our DFT code", "energy_above_hull_meV_per_atom": 0, "magnetic_order": "none"}, "notes_on_the_results": {"notes": ["Within 1.5 eV of the Fermi level the density of states, per eV and atom and averaged over about 0.1 eV, is highest (1.48) at −1.15 eV. Within 1.5 eV of the Fermi level it is lowest (0.24) at +0.70 eV."]}, "run_times": {"this_property": ["Our DFT code, r²SCAN single point with density of states (8 atoms, 9×9×9 k-mesh, 17×17×17 k-mesh for the density of states): 20 s on 16 vCPUs (AMD EPYC)."]}}